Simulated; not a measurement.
{"formula": "MnCo5", "space_group": "Cmmm", "property": "orbital make-up of the electronic states", "method": {"name": "r²SCAN, with Löwdin's projections of the states", "program": "our DFT code", "known_error": "In our tests on 61 crystals, our DFT code and VASP agreed within 0.05 eV on a centre and 1 point on a share nine times in ten, but another choice of orbitals often changes a share by 10 to 60% of itself, and typically moves a centre by 0.1 eV, or by 0.3 for an early metal's d and 0.7 for a metal's p."}, "notes": ["Our DFT code projects the states on free atoms' orbitals, made orthogonal by Löwdin's method, and our own script averages over energy, so counts and shares are approximate.", "A shell's centre is the mean energy of the middle 80% of its filled states, over all its element's atoms, and its marks are the means around their 10% and 90% points. Its count includes its share of the bonds, so a formally empty shell has one too.", "Energies are from the Fermi level, and states are counted down to −12 eV. A shell may have gaps between its marks, so its centre is a mean and needn't be a level. Weight in a distant band can pull a mark far out, and the centre too.", "Densities of states are of both spins, and are converged to about 5%, except beside narrow peaks and in dips. Those at the Fermi level are averaged over about 0.1 eV, so beside a steep edge they take in its tail.", "The rest of the states lies in shells that aren't named, such as most elements' outer s, or in no orbital, as between the atoms. Most metals' empty p shells aren't projected on, so their neighbours' counts and shares take in part of that weight.", "The remaining notes are on the crystal's structure and ground state.", "r²SCAN can give a metal moments that are too large, or that the real one lacks, and can choose the wrong order."], "caution": "The crystal's structure or ground state is in some doubt; see the notes after the results.", "values": {"filled_shells": {"Mn 3d": {"electrons_per_atom": 5.8, "centre_eV": -2.41, "lower_mark_eV": -4.8, "upper_mark_eV": -1.0}, "Co 3d": {"electrons_per_atom": 7.7, "centre_eV": -3.1, "lower_mark_eV": -5.1, "upper_mark_eV": -1.3}}, "states_at_the_fermi_level_per_eV_per_atom": 0.77, "mean_states_per_eV_per_atom_in_ranges_from_the_fermi_level": {"−1.5 to 0 eV": 0.73, "−0.3 to 0 eV": 0.67, "0 to 0.3 eV": 0.87, "0 to 1.5 eV": 0.99}, "shares_at_the_fermi_level_percent": {"Co 3d": 81, "Mn 3d": 7, "the rest": 12}, "states_at_the_fermi_level_per_eV_per_atom_of_its_element": {"Mn 3d": 0.32, "Co 3d": 0.75}}, "structure": {"cell": {"a": 2.819, "b": 12.047, "c": 4.01}, "sites": [["Mn", "2a", 0, 0, 0], ["Co", "2c", 0.5, 0, 0.5], ["Co", "4i", 0, 0.3308, 0], ["Co", "4j", 0, 0.1662, 0.5]], "relaxed_in": "r²SCAN", "starting_structure": "a calculated one from the Alexandria database"}, "ground_state": {"method": "r²SCAN", "program": "our DFT code", "energy_above_hull_meV_per_atom": 0, "magnetic_order": "ferromagnetic"}, "notes_on_the_results": {"notes": ["Within 1.5 eV of the Fermi level the density of states, per eV and atom and averaged over about 0.1 eV, is highest (1.52) at the lower end of that range. Within 1.5 eV of the Fermi level it is lowest (0.39) at −0.65 eV.", "The remaining notes are on the crystal's structure and ground state.", "The crystal's relaxation moved far from the starting structure.", "The crystal's relaxation began in space group Amm2 with 6 atoms in the primitive cell, and ended within 0.03 Å of the higher symmetry of space group Cmmm."]}, "run_times": {"this_property": ["Our DFT code, r²SCAN single point with density of states (6 atoms, 1,521 k-points, 9,216-point k-mesh for the density of states, spin-polarised): 86 s on 16 vCPUs (AMD EPYC)."]}}